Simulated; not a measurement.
{"formula": "Cu2AuAsSe4", "space_group": "I-42m", "property": "Seebeck coefficient against doping and temperature", "of": {"carriers": "electrons"}, "method": {"name": "Boltzmann equation at a constant relaxation time, on HSE06's bands with spin–orbit coupling, as our own script fitted them to its levels and r²SCAN's", "program": "The DFT code and BoltzTraP2 26.3.1", "known_error": "In our tests on five undoped semimetals at 300 K, it had the wrong sign in two, and missed the measured coefficients by 8 to 79 μV/K, while it gave another, Fe₂VAl, a false gap of about 1 eV. In later tests with the DFT code on ScAs and WSi₂, whose bands overlap by over 1 eV, it had the right signs, and missed their small coefficients by up to 7 μV/K. Our only test on a doped crystal whose bands overlap by over 0.1 eV in r²SCAN was Cu₃SbSe₄, which is really a semiconductor, and there it missed measured coefficients by up to 370 μV/K."}, "notes": ["BoltzTraP2 interpolated the bands from 276 k-points that symmetry leaves distinct, and misses further points near the edges by about 2 meV.", "The undoped values hang on the gap, and the coefficient above all on the assumption that electrons and holes have the same relaxation time.", "Each mass is that of one parabolic band with as many electrons and the same conductivity or Seebeck coefficient. Those are of the electrons alone, and count the undoped crystal's own among them.", "The values without an axis are for grains of all orientations side by side.", "While one sign of carrier conducts, the coefficient depends on how the relaxation time changes with energy, and not on its length. The second set of values has scattering in proportion to the density of states, which in doped crystals missed measurements by more, nearly always falling short, and sometimes had the wrong sign.", "Doping only moves the Fermi level in the static crystal's bands, which is crude at 10²¹ per cm³. Phonon drag and polarons are left out, and whether the crystal can be so doped or so heated isn't calculated.", "The remaining notes are on the crystal's structure and ground state.", "r²SCAN puts Cu's and Ag's filled d levels too high, so such a compound's gap is typically 0.6 to 1.1 eV too narrow, and can close."], "caution": "Some of these results are doubtful; see the notes after them.", "structure": {"cell": {"a": 5.747, "c": 10.959}, "sites": [["Cu", "4d", 0, 0.5, 0.25], ["Au", "2a", 0, 0, 0], ["As", "2b", 0, 0, 0.5], ["Se", "8i", 0.2389, 0.2389, 0.3653]], "relaxed_in": "r²SCAN", "starting_structure": "a calculated one from the Alexandria database"}, "values": {"seebeck_coefficient_microvolt_per_K": null}, "ground_state": {"method": "r²SCAN", "program": "dft", "energy_above_hull_meV_per_atom": 67, "magnetic_order": "none"}, "notes_on_the_results": {"notes": ["The fit to HSE06's levels misses by more than our check allows. So the figures are only a guide, and aren't counted as this crystal's values.", "The bands are r²SCAN's, corrected by a fit to HSE06's own levels at 60 k-points. Near the edges the fit misses a point that is left out of it by about 33 meV, on average.", "The bands have next to no gap or overlap, against an overlap of 0.36 eV in r²SCAN with spin–orbit coupling. A narrow gap or an overlap can change much with the method, and these results with it. HSE06 was made self-consistent on a thin k-mesh, which can widen a narrow gap by about 0.05 eV.", "Within 0.3 eV of their bottom, the conduction bands have minima at the zone-boundary point k = (0.5, 0.5, 0) (2 valleys) and at Γ (one valley, 0.05 eV higher). Here k is in the reciprocal axes of the conventional cell. Near the valence band's top the fit misses one of HSE06's own levels by 73 meV. Near the conduction band's bottom the fit misses one of HSE06's own levels by 52 meV, so a valley there may be only the fit's, and the electrons' masses and coefficients may be well off. Valleys with a barrier of under 15 meV between them count as one.", "If the real crystal has a gap, even HSE06 may leave it too narrow or closed, since the structure was relaxed without one, which can move the bonds that set it.", "The undoped crystal's own electrons and holes change the coefficient by 10 μV/K or more up to 10¹⁹ per cm³ at 300 K, up to 10²⁰ at 600 K and up to 10²⁰ at 900 K, and the second set's often at heavier doping and lower temperature too. Those values hang on the gap, and on giving electrons and holes the same relaxation time.", "The highest power factor is sought among the dopings of 10¹⁷ to 10²¹ per cm³ that give the coefficient the carriers' own sign, and leave the Fermi level within 0.5 eV of the gap. At 600 and 900 K its coefficient is under 100 μV/K in size, so the carriers' own conduction of heat would leave a poor thermoelectric."]}, "run_times": {"this_property": ["r²SCAN+SOC single point with band energies, 12 runs (8 atoms, 288 k-points): from 27 s (bands at 6 k-points) to 81 s (bands at 90 k-points) on 16 vCPUs, summing to 9.8 min.", "Gaussian-process model of a hybrid's correction to the bands, 5 runs: 2 to 5 s each on 4 vCPUs (AMD EPYC), summing to 16 s.", "HSE06+SOC single point with band energies, 4 runs (8 atoms, 3×3×3 k-mesh, light settings): from 72 s (bands at 12 k-points) to 4.0 min (bands at 18 k-points) on 16 vCPUs, summing to 10 min.", "BoltzTraP2, band interpolation and Boltzmann transport (8 atoms, 10 bands, 276 irreducible k-points): 9 s on 4 vCPUs (AMD EPYC).", "BoltzTraP2, band interpolation and search for valleys (8 atoms, 10 bands, 276 irreducible k-points): 9 s on 4 vCPUs (AMD EPYC).", "Together these used 5.3 vCPU-hours."]}}